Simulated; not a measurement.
{"series": "on several surfaces: first SiMe₃F dissociates at its bond to F; and in this step the two parts join again and leave", "what_changes": "the surface", "about": "These values are gathered from the members' own records, and the series may have further members that aren't given here. A pair of members is compared in the methods that have both. The methods disagree on it if two put it in opposite orders, each by more than any stated margin, and it's otherwise too close to tell if one is within that margin. Signs are counted likewise. A percentage is null where the mean size is within the margin. Agreement between methods doesn't show that they're right.", "quantities": [{"quantity": "the barrier from the lowest earlier minimum on the surface to the saddle, in eV", "methods_and_checks": [{"for": ["bare Co(0001)", "bare Rh(111)"], "about": "Plane-wave PAW DFT on slabs in the DFT code, with no zero-point terms. A learned potential proposed the structures, r²SCAN+rVV10 converged them, and any other method is a single point on those. This sort of step hasn't been checked against measurements. Where 17 of our saddles' energies from the gas were set against experiments, mostly for small molecules on silicon and metals, r²SCAN+rVV10 was off by 0.38 eV on average (70% of their mean size), and too low in 16. On the same structures the error was 0.30 eV (55%) in rev-vdW-DF2, 0.28 eV (51%) in RPBE. The methods' agreement is therefore also counted without them."}, {"for": ["bare Cu(111)", "bare Ir(111)", "bare Mo(110)", "bare Pt(111)", "bare Ru(0001)", "bare Ta(110)", "bare W(110)"], "about": "Plane-wave PAW DFT on slabs in the DFT code, with no zero-point terms. A learned potential proposed the structures, r²SCAN+rVV10 converged them, and any other method is a single point on those. This sort of step hasn't been checked against measurements. Where 17 of our saddles' energies from the gas were set against experiments, mostly for small molecules on silicon and metals, r²SCAN+rVV10 was off by 0.38 eV on average (70% of their mean size), and too low in 16. On the same structures the error was 0.30 eV (55%) in rev-vdW-DF2, 0.28 eV (51%) in RPBE. RPBE has no dispersion term, so can put a state that dispersion binds, as it does a large adsorbed molecule, far too high. The methods' agreement is therefore also counted without it."}], "members": [{"member": "bare Co(0001)", "note": "Its own record lists a doubt.", "r²SCAN+rVV10": 0.99, "rev-vdW-DF2": 0.93, "RPBE": 0.86}, {"member": "bare Cu(111)", "r²SCAN+rVV10": 0.79, "rev-vdW-DF2": 0.64, "RPBE": 0.62}, {"member": "bare Ir(111)", "note": "Its own record lists a doubt. No saddle was sought for its molecule's release from the metal.", "r²SCAN+rVV10": 0.55, "rev-vdW-DF2": 0.55, "RPBE": 0.66}, {"member": "bare Mo(110)", "r²SCAN+rVV10": 1.37, "rev-vdW-DF2": 1.27, "RPBE": 1.19}, {"member": "bare Pt(111)", "note": "Its own record lists a doubt.", "r²SCAN+rVV10": 0.49, "rev-vdW-DF2": 0.43, "RPBE": 0.47}, {"member": "bare Rh(111)", "note": "No path was found."}, {"member": "bare Ru(0001)", "note": "No path was found."}, {"member": "bare Ta(110)", "note": "Its own record lists a doubt.", "r²SCAN+rVV10": 2.05, "rev-vdW-DF2": 1.74, "RPBE": 1.51}, {"member": "bare W(110)", "note": "Its own record lists a doubt. No saddle was sought for its molecule's release from the metal.", "r²SCAN+rVV10": 0.79, "rev-vdW-DF2": 0.75, "RPBE": 0.79}], "agreement": {"margin": 0.03, "rev-vdW-DF2 against r²SCAN+rVV10": {"on_each_member's_sign": {"agree": 7, "disagree": 0}, "on_each_pair's_order": {"agree": 20, "disagree": 0, "too_close_to_tell": 1}, "mean_difference": -0.103, "mean_absolute_difference_as_percent_of_the_mean_size": 10.2, "mean_absolute_difference_in_changes_between_members_as_percent_of_their_mean_size": 18.3}, "RPBE against r²SCAN+rVV10": {"on_each_member's_sign": {"agree": 7, "disagree": 0}, "on_each_pair's_order": {"agree": 19, "disagree": 1, "too_close_to_tell": 1}, "mean_difference": -0.133, "mean_absolute_difference_as_percent_of_the_mean_size": 16.4, "mean_absolute_difference_in_changes_between_members_as_percent_of_their_mean_size": 37.7}}}, {"quantity": "the largest rise on the whole way from the reactants to the products, any desorption included, in eV", "methods_and_checks": [{"for": ["bare Co(0001)", "bare Rh(111)"], "about": "Plane-wave PAW DFT on slabs in the DFT code, with no zero-point terms. A learned potential proposed the structures, r²SCAN+rVV10 converged them, and any other method is a single point on those. This sort of step hasn't been checked against measurements. Where 17 of our saddles' energies from the gas were set against experiments, mostly for small molecules on silicon and metals, r²SCAN+rVV10 was off by 0.38 eV on average (70% of their mean size), and too low in 16. On the same structures the error was 0.30 eV (55%) in rev-vdW-DF2, 0.28 eV (51%) in RPBE. The methods' agreement is therefore also counted without them."}, {"for": ["bare Cu(111)", "bare Ir(111)", "bare Mo(110)", "bare Pt(111)", "bare Ru(0001)", "bare Ta(110)", "bare W(110)"], "about": "Plane-wave PAW DFT on slabs in the DFT code, with no zero-point terms. A learned potential proposed the structures, r²SCAN+rVV10 converged them, and any other method is a single point on those. This sort of step hasn't been checked against measurements. Where 17 of our saddles' energies from the gas were set against experiments, mostly for small molecules on silicon and metals, r²SCAN+rVV10 was off by 0.38 eV on average (70% of their mean size), and too low in 16. On the same structures the error was 0.30 eV (55%) in rev-vdW-DF2, 0.28 eV (51%) in RPBE. RPBE has no dispersion term, so can put a state that dispersion binds, as it does a large adsorbed molecule, far too high. The methods' agreement is therefore also counted without it."}], "members": [{"member": "bare Co(0001)", "note": "Its own record lists a doubt.", "r²SCAN+rVV10": 0.99, "rev-vdW-DF2": 0.93, "RPBE": 0.86}, {"member": "bare Cu(111)", "r²SCAN+rVV10": 0.79, "rev-vdW-DF2": 0.64, "RPBE": 0.62}, {"member": "bare Ir(111)", "note": "Other bonds changed too, so its value isn't this step's."}, {"member": "bare Mo(110)", "r²SCAN+rVV10": 1.41, "rev-vdW-DF2": 1.27, "RPBE": 1.19}, {"member": "bare Pt(111)", "note": "Its own record lists a doubt.", "r²SCAN+rVV10": 0.6, "rev-vdW-DF2": 0.43, "RPBE": 0.47}, {"member": "bare Rh(111)", "note": "No path was found."}, {"member": "bare Ru(0001)", "note": "No path was found."}, {"member": "bare Ta(110)", "note": "Its own record lists a doubt.", "r²SCAN+rVV10": 2.11, "rev-vdW-DF2": 1.74, "RPBE": 1.51}, {"member": "bare W(110)", "note": "Its own record lists a doubt. No saddle was sought for its molecule's release from the metal.", "r²SCAN+rVV10": 1.4, "rev-vdW-DF2": 1.05, "RPBE": 0.79}], "agreement": {"margin": 0.03, "rev-vdW-DF2 against r²SCAN+rVV10": {"on_each_member's_sign": {"agree": 6, "disagree": 0}, "on_each_pair's_order": {"agree": 14, "disagree": 0, "too_close_to_tell": 1}, "mean_difference": -0.207, "mean_absolute_difference_as_percent_of_the_mean_size": 17.0, "mean_absolute_difference_in_changes_between_members_as_percent_of_their_mean_size": 22.4}, "RPBE against r²SCAN+rVV10": {"on_each_member's_sign": {"agree": 6, "disagree": 0}, "on_each_pair's_order": {"agree": 13, "disagree": 1, "too_close_to_tell": 1}, "mean_difference": -0.31, "mean_absolute_difference_as_percent_of_the_mean_size": 25.5, "mean_absolute_difference_in_changes_between_members_as_percent_of_their_mean_size": 39.3}}}, {"quantity": "the reaction energy, in eV", "methods_and_checks": [{"for": ["bare Co(0001)", "bare Rh(111)"], "about": "Plane-wave PAW DFT on slabs in the DFT code, with no zero-point terms. A learned potential proposed the structures, r²SCAN+rVV10 converged them, and any other method is a single point on those. This sort of step hasn't been checked against measurements. Where 17 of our saddles' energies from the gas were set against experiments, mostly for small molecules on silicon and metals, r²SCAN+rVV10 was off by 0.38 eV on average (70% of their mean size), and too low in 16. On the same structures the error was 0.30 eV (55%) in rev-vdW-DF2, 0.28 eV (51%) in RPBE. The methods' agreement is therefore also counted without them."}, {"for": ["bare Cu(111)", "bare Ir(111)", "bare Mo(110)", "bare Pt(111)", "bare Ru(0001)", "bare Ta(110)", "bare W(110)"], "about": "Plane-wave PAW DFT on slabs in the DFT code, with no zero-point terms. A learned potential proposed the structures, r²SCAN+rVV10 converged them, and any other method is a single point on those. This sort of step hasn't been checked against measurements. Where 17 of our saddles' energies from the gas were set against experiments, mostly for small molecules on silicon and metals, r²SCAN+rVV10 was off by 0.38 eV on average (70% of their mean size), and too low in 16. On the same structures the error was 0.30 eV (55%) in rev-vdW-DF2, 0.28 eV (51%) in RPBE. RPBE has no dispersion term, so can put a state that dispersion binds, as it does a large adsorbed molecule, far too high. The methods' agreement is therefore also counted without it."}], "members": [{"member": "bare Co(0001)", "note": "Its own record lists a doubt.", "r²SCAN+rVV10": 0.43, "rev-vdW-DF2": -0.01, "RPBE": -1.28}, {"member": "bare Cu(111)", "r²SCAN+rVV10": -0.3, "rev-vdW-DF2": -0.71, "RPBE": -1.91}, {"member": "bare Ir(111)", "note": "Its own record lists a doubt. No saddle was sought for its molecule's release from the metal.", "r²SCAN+rVV10": -0.09, "rev-vdW-DF2": -0.31, "RPBE": -1.49}, {"member": "bare Mo(110)", "r²SCAN+rVV10": 1.41, "rev-vdW-DF2": 1.13, "RPBE": -0.21}, {"member": "bare Pt(111)", "note": "Its own record lists a doubt.", "r²SCAN+rVV10": -0.25, "rev-vdW-DF2": -0.52, "RPBE": -1.75}, {"member": "bare Rh(111)", "note": "Its own record lists a doubt.", "r²SCAN+rVV10": 0.11, "rev-vdW-DF2": -0.29, "RPBE": -1.83}, {"member": "bare Ru(0001)", "r²SCAN+rVV10": 0.64, "rev-vdW-DF2": 0.27, "RPBE": -1.23}, {"member": "bare Ta(110)", "note": "Its own record lists a doubt.", "r²SCAN+rVV10": 2.11, "rev-vdW-DF2": 1.57, "RPBE": 0.37}, {"member": "bare W(110)", "note": "Its own record lists a doubt. No saddle was sought for its molecule's release from the metal.", "r²SCAN+rVV10": 1.4, "rev-vdW-DF2": 1.05, "RPBE": -0.31}], "agreement": {"margin": 0.03, "rev-vdW-DF2 against r²SCAN+rVV10": {"on_each_member's_sign": {"agree": 7, "disagree": 1, "too_close_to_tell": 1}, "on_each_pair's_order": {"agree": 34, "disagree": 0, "too_close_to_tell": 2}, "mean_difference": -0.364, "mean_absolute_difference_as_percent_of_the_mean_size": 48.7, "mean_absolute_difference_in_changes_between_members_as_percent_of_their_mean_size": 11.6}, "RPBE against r²SCAN+rVV10": {"on_each_member's_sign": {"agree": 4, "disagree": 5}, "on_each_pair's_order": {"agree": 33, "disagree": 2, "too_close_to_tell": 1}, "mean_difference": -1.68, "mean_absolute_difference_as_percent_of_the_mean_size": 224.0, "mean_absolute_difference_in_changes_between_members_as_percent_of_their_mean_size": 20.0}}}]}